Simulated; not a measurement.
{"formula": "MgCd3O4", "space_group": "Pmmm", "property": "point defect", "of": {"defect": "In on Cd's site", "site": ["Cd", "2t", 0.5, 0.5, 0.2448]}, "method": {"name": "HSE06 supercell at one k-point, with the atoms held where r²SCAN left them after a search in PBEsol, and corrected for its size", "program": "VASP 6.6.1, with our DFT code for the band gap and the permittivities, and pydefect 0.10.1 for the correction"}, "notes": ["Charges from +1 to −1 were calculated, in a supercell of 80 atoms whose images lie 10.3 Å apart. There, at one mean-value k-point, away from Γ, VASP relaxed eleven defect structures with PBEsol, and then, with r²SCAN, the best at each charge that the defect held. A relaxation stops, often at its first step in the second functional, once it is predicted to gain under 4 meV more in the first or 8 meV in the second, and that gain is counted. One that runs out of steps may have up to 50 meV left. The size correction (after Kumagai and Oba) uses a static permittivity of 17 to 71 by axis. Of two sites it is on the one that is lowest at a charge of +1, by 0.43 eV in PBEsol. Its other charges were started only there, and on another site its levels may differ.", "Only the nearest neighbours are listed, so longer bonds may be left out.", "A shallow level's depth isn't the hybrid's own, since the model takes its mass and permittivity from the study in r²SCAN.", "The remaining notes are on the crystal's structure and ground state.", "The gap of an oxide of Zn, Cd, In or tetravalent Sn in r²SCAN is often half the real one."], "caution": "Some of these results are doubtful; see the notes after them.", "structure": {"cell": {"a": 3.233, "b": 4.614, "c": 6.56}, "sites": [["Mg", "1a", 0, 0, 0], ["Cd", "1c", 0, 0, 0.5], ["Cd", "2t", 0.5, 0.5, 0.2448], ["O", "1e", 0, 0.5, 0], ["O", "1g", 0, 0.5, 0.5], ["O", "2s", 0.5, 0, 0.2247]], "relaxed_in": "r²SCAN", "starting_structure": "a calculated one from the Open Quantum Materials Database"}, "values": {"host_band_gap_eV": 1.29, "stable_charges": [1, 0], "further_charges_may_be_stable": true, "transition_levels": [{"charges": "+1/0", "above_valence_band_eV": 1.29, "below_conduction_band_eV": 0.0, "kind": "shallow donor"}]}, "ground_state": {"method": "r²SCAN", "program": "our DFT code", "energy_above_hull_meV_per_atom": 66, "magnetic_order": "none"}, "notes_on_the_results": {"notes": ["VASP then ran HSE06 on two of the defect's structures and on the perfect cell, with the atoms held. Those are the states that were stable in r²SCAN or might become so, and the hybrid hasn't tested any other charge. The valence-band top is the perfect cell's highest level, moved by r²SCAN's step from its k-point to the true top, and the gap of 1.3 eV is HSE06's by our DFT code.", "As the Fermi level rises through the gap, the defect's charge goes from +1 to 0. (+1/0) is shallow: no deeper state of its electron was found, and a hydrogen-like model with a calculated band mass of 0.19 free-electron masses binds it by under 0.01 eV. No negative state was found to be stable in the gap.", "Counting from the valence-band top, the study from r²SCAN's energies, in the same gap, has (+1/0) shallow, under 0.01 eV from the conduction-band bottom by a hydrogen-like model.", "At a charge of +1, it has 6 O at 2.15 to 2.20 Å, where Cd had 6 O at 2.28 to 2.33 Å.", "In HSE06 some of the charge is in a band at a charge of 0, so that state is left out.", "At a charge of −1 the extra electrons spread widely from each of the search's usual starting structures that settled in PBEsol, whose conduction band lies too low. So four distorted starting structures were relaxed again at a k-point where that band lies 1.06 eV higher. None gave a settled structure with those electrons localised in the gap. A DX centre isn't ruled out.", "These further numbers aren't settled. A state at a charge of 0 isn't counted, since some of the charge is in a band. If it is counted, then by HSE06's own states, at +1 and 0, (+1/0) lies 0.73 eV inside the conduction band. The energy of so spread an electron depends on the cell. At its one k-point, the perfect crystal's lowest empty level lies 0.98 eV above the conduction-band bottom, and the electron gains up to 0.13 eV by exchange with itself.", "Another form of this crystal is 5 meV per atom lower, so this one may be unstable to a distortion that this supercell can't hold."], "on_the_method": {"known_error": "Twenty donors' levels were 0.13 eV from measured ones on average, but the eight deeper than 0.1 eV were 0.3 off and the worst 1.2."}}, "run_times": {"this_property": ["Our DFT code, r²SCAN single point (8 atoms, 96 k-points): 7 s on 4 vCPUs (Intel Xeon).", "Our DFT code, HSE06 single point with band energies (8 atoms, 144 k-points, bands at 3 k-points): 56 s on 16 vCPUs (Intel Xeon).", "Our DFT code, r²SCAN single point with band energies (8 atoms, 250 k-points, bands at 4 k-points): 12 s on 4 vCPUs (Intel Xeon).", "Our DFT code, r²SCAN DFPT Γ-point phonons, permittivity and Born charges with their ground state (8 atoms, 360 k-points, further k-points of its own for the field's response): 77 s on 16 vCPUs (Intel Xeon).", "Our DFT code, r²SCAN DFPT Γ-point phonons with their ground state (8 atoms, 1,540 k-points): 74 s on 16 vCPUs (Intel Xeon).", "pydefect, finite-size charge corrections, 11 runs: 2 to 3 s each on 4 vCPUs (AMD EPYC), summing to 27 s.", "Its runs, timed or not, include those on the perfect crystal, and the semilocal search for the defect's structures."]}}